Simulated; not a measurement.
{"formula": "Rb2Cu2TiS4", "space_group": "P4_2/mcm", "property": "the band gap in LAK, TASK, mTASK or HLE17, semilocal stand-ins for a hybrid", "method": {"name": "a meta-GGA made for gaps, starting from the crystal as relaxed in r²SCAN", "program": "VASP 6.6.1", "settings": {"functional": "LAK"}, "run_in": "LAK", "in_general": "Each meta-GGA is self-consistent on the ground state's structure and magnetic order, without spin–orbit coupling. Against measured gaps, our mean signed errors for s–p semiconductors and for insulators over 4.5 eV were: TASK +0.1 and −0.5 eV, mTASK +0.4 and +0.5, LAK −0.2 and −2.4, HLE17 −0.3 and −1.7, and r²SCAN −0.6 and −2.5. All were low for oxides with empty d shells, and TASK averaged −0.7 in oxides and fluorides. VASP gives the levels, and our own scripts find the band edges. Any check in GPAW calls Libxc through a wrapper of our own for LAK and HLE17, and makes some of its PAW files afresh."}, "structure": {"cell": {"a": 5.591, "c": 13.294}, "sites": [["Rb", "4i", 0.2611, 0.2611, 0], ["Cu", "4e", 0, 0.5, 0.25], ["Ti", "2b", 0, 0, 0.25], ["S", "8o", 0.2387, 0.2387, 0.3454]], "relaxed_in": "r²SCAN", "starting_structure": "a measured one from the Crystallography Open Database"}, "values": {"band_gap_in_LAK_in_eV": 1.92, "excess_of_the_least_direct_gap_over_the_band_gap_in_LAK_in_eV": 0.25}, "notes_on_the_results": {"notes": ["Band gap in LAK, by VASP, on the structure that r²SCAN gave: 1.92 eV, indirect, from M to Γ. The least direct gap is 2.16 eV, at Γ.", "Band gap in r²SCAN itself, by our DFT code in the ground state: 1.85 eV, indirect, from M to Γ."]}, "run_times": {"this_calculation": ["VASP, LAK ground state and band-edge search (18 atoms, 32 k-points): 9.0 min on 16 vCPUs (Intel Xeon)."]}}